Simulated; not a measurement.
{"formula": "Pt7Al3", "space_group": "C2/m", "property": "Bader charges", "method": {"name": "r²SCAN, with Bader's analysis of the density", "program": "our DFT code", "known_error": "In our tests on over 100 crystals, our DFT code's and VASP's mean charges of an element differed by 0.01 e in the median, and by about 0.3 e at most, in perchlorates, where our DFT code's match a calculation with all the electrons."}, "notes": ["Sites are numbered by element in the order of the structure's list, and are given only where an element's atoms differ by 0.05 e or more.", "A Bader charge is not an oxidation state: in a salt it's usually smaller, and in an alloy it also counts how the atoms share the space.", "Our own script averages the atoms' charges, and gives any maximum of the density on a bond between two like atoms of a non-metal or metalloid to those atoms.", "Electrons between the atoms, as in an electride, count as an atom's unless the density has a maximum there.", "The values leave out spin–orbit coupling."], "values": {"mean_charges_e": {"Pt": -0.95, "Al": 2.22}, "charges_of_unlike_sites_e": {"Pt1": -0.92, "Pt2": -1.11, "Pt3": -0.96, "Pt4": -0.8}, "mean_basin_volumes_Å3": {"Pt": 19.0, "Al": 4.7}}, "structure": {"cell": {"a": 13.775, "b": 4.06, "c": 5.42, "beta": 104.15}, "sites": [["Pt", "2a", 0, 0, 0], ["Pt", "4i", 0.2083, 0, 0.6376], ["Pt", "4i", 0.3765, 0, 0.1171], ["Pt", "4i", 0.418, 0, 0.6432], ["Al", "2c", 0, 0, 0.5], ["Al", "4i", 0.1932, 0, 0.1505]], "relaxed_in": "r²SCAN", "starting_structure": "a calculated one from the Alexandria database"}, "ground_state": {"method": "r²SCAN", "program": "our DFT code", "energy_above_hull_meV_per_atom": 23, "magnetic_order": "none"}, "run_times": {"this_property": ["Our DFT code, r²SCAN single point with Bader charges (10 atoms, 648 k-points): 17 s on 16 vCPUs (AMD EPYC)."]}}